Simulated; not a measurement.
{"formula": "Zr3PtN", "space_group": "Cmcm", "property": "plasma frequency and Fermi velocity", "method": {"name": "r²SCAN", "program": "The DFT code and BoltzTraP2 26.3.1", "known_error": "In our tests on 28 metals, its plasma frequencies missed the measured ones by 13% in the median and were mostly too high, most of all in the magnets Fe and FeSn, at 1.7 and 2.6 times the measured."}, "notes": ["BoltzTraP2 interpolated the bands from 551 irreducible k-points. The sums over the Fermi surface are at 300 K, without spin–orbit coupling. The plasma frequency is Drude's, unscreened. All electrons are taken to have one mean free path λ, which isn't calculated. Correlations that make electrons heavier are left out."], "structure": {"cell": {"a": 3.365, "b": 11.409, "c": 8.923}, "sites": [["Zr", "4c", 0, 0.0546, 0.25], ["Zr", "8f", 0, 0.371, 0.0553], ["Pt", "4c", 0, 0.7501, 0.25], ["N", "4a", 0, 0, 0]], "relaxed_in": "r²SCAN", "starting_structure": "a calculated one from the Alexandria database"}, "values": {"plasma_frequency_eV": 3.43, "rms_fermi_velocity_1e5_m_per_s": 4.04, "resistivity_times_mean_free_path_1e-16_ohm_m2": 17.4, "lowest_plasma_frequency_eV": 3.09, "highest_plasma_frequency_eV": 3.83, "resistivity_times_mean_free_path_along_best_axis_1e-16_ohm_m2": 14.6, "resistivity_times_mean_free_path_along_worst_axis_1e-16_ohm_m2": 21.6}, "ground_state": {"method": "r²SCAN", "program": "dft", "energy_above_hull_meV_per_atom": 0, "magnetic_order": "none"}, "notes_on_the_results": {"notes": ["The plasma frequency is 3.83 eV along a, 3.32 along b and 3.09 along c, with a root mean square of 3.43. On their own k-mesh, these sums have 0.47 states per eV and atom at the Fermi level.", "The resistivity times λ is 14.6 × 10⁻¹⁶ Ω m² along a, 17.3 along b and 21.6 along c, with a harmonic mean of 17.4."]}, "run_times": {"this_property": ["r²SCAN single point with band energies, 5 runs (10 atoms, 288 k-points): from 10 s (bands at 88 k-points) to 20 s (bands at 320 k-points) on 16 vCPUs (AMD EPYC), summing to 77 s.", "BoltzTraP2, band interpolation and Boltzmann transport, 3 runs (10 atoms, 7 bands): from 3 s (88 irreducible k-points) to 3 s (551 irreducible k-points) on 4 vCPUs (AMD EPYC), summing to 9 s.", "Together these used 21 vCPU-minutes."]}}